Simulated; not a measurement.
{"formula": "Mn3Ge", "space_group": "I4/mmm", "property": "surface energy and work function", "of": {"face": "(0 0 1)", "terminations": ["MnGe, with 2 Mn at 1.82 Å beneath it as cut", "2 Mn, with MnGe at 1.82 Å beneath it as cut"]}, "method": {"name": "r²SCAN on a slab", "program": "dft", "known_error": "In our r²SCAN tests on four faces of Fe and Ni, work functions were 0.25 to 1.0 eV too low, and Fe's mean surface energy matched measurement; other magnets' are untested."}, "notes": ["The slab was started in the crystal's magnetic order, and no other was tried at the face.", "The surface stress is rough: in our test on one face of a metal, it went from 0.8 to 1.9 N/m with the mesh and the thickness.", "The moments are sizes, for each element's outermost atoms, however deep those lie. Each is within a sphere whose radius is about 0.4 of its atom's shortest bond, so a change in that bond at the face changes the value by that alone.", "The cut breaks 28.4 Mn–Ge (2.62 Å) and 28.4 Mn–Mn (2.62 Å) bonds per nm², for the two new faces together.", "The slab's two sides differ, so its energy and stress are their means, and any pair of numbers is in the order of the terminations.", "The slab is bare and stoichiometric. A learned potential (PET-OMat) chose its cut and starting positions, from which r²SCAN relaxed it, with its middle held. A reconstruction may have been missed, and no other thickness was tried.", "The remaining notes are on the crystal's structure and ground state.", "r²SCAN can give a metal moments that are too large, or that the real one lacks, and can choose the wrong order.", "r²SCAN's large moments on Mn made several metals' volumes over 5% too large in our tests."], "values": {"mean_surface_energy_J_per_m2": 1.64, "work_function_eV": [3.99, 4.37], "mean_tensile_surface_stress_averaged_over_directions_N_per_m": -0.2, "outer_atoms_move_out_from_slab_middle_A": [{"Mn": 0.06, "Ge": -0.12}, {"Mn": 0.25}], "moment_within_spheres_of_topmost_atoms_μB": [{"Mn": 4.03}, {"Mn": 3.98}], "their_moment_within_spheres_in_the_crystal_μB": [{"Mn": 3.6}, {"Mn": 2.48}]}, "structure": {"cell": {"a": 3.754, "c": 7.286}, "sites": [["Mn", "2a", 0, 0, 0], ["Mn", "4d", 0, 0.5, 0.25], ["Ge", "2b", 0, 0, 0.5]], "relaxed_in": "r²SCAN", "starting_structure": "a calculated one from the Open Quantum Materials Database", "slab": {"atoms": 12, "thickness_A": 10.9, "surface_cell": {"a": 3.75, "b": 3.75, "gamma": 90.0}}}, "ground_state": {"method": "r²SCAN", "program": "dft", "energy_above_hull_meV_per_atom": 0, "magnetic_order": "ferrimagnetic"}, "run_times": {"this_property": ["The learned potential PET-OMat, first guess at the structure, which DFT may not use (4 atoms): 9 s on 4 vCPUs (AMD EPYC).", "The learned potential PET-OMat, screening and relaxations of candidate slabs, 3 runs (at most 96 atoms): from 22 s (1 face) to 80 s (13 faces) on 16 vCPUs, summing to 2.3 min.", "r²SCAN relaxation in a fixed cell, 5 runs (spin-polarised, cell with vacuum): from 33 s (12 atoms, 100 k-points, 7 steps) to 2.9 min (32 atoms, 50 k-points, 8 steps) on 16 vCPUs (AMD EPYC), summing to 7.3 min.", "r²SCAN single point, 7 runs (spin-polarised): from 25 s (12 atoms, 225 k-points, cell with vacuum) to 2.7 min (32 atoms, 105 k-points, cell with vacuum) on 16 vCPUs (AMD EPYC), summing to 8.9 min.", "r²SCAN single point, 3 runs (4 atoms, spin-polarised): from 52 s (4,050 k-points) to 95 s (4,092 k-points) on 4 vCPUs (AMD EPYC), summing to 3.5 min.", "Together these used 5.2 vCPU-hours.", "These runs were for 5 cuts of its faces together."]}}